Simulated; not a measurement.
{"formula": "Al2SbAs", "space_group": "P-4m2", "property": "a dopant's or impurity's charge states, levels and formation energy", "of": {"defect": "Rh on Al's site"}, "series": ["Guests on Al's site in Al2SbAs (P-4m2)", "Rh on Al's site in different crystals"], "results": {"r²SCAN+rVV10": {"method": {"name": "r²SCAN+rVV10 supercell at one k-point, searched from several starting structures in PBEsol, corrected for its size, and set against HSE06's band edges, with the energies of the states that are stable or nearly so from a larger supercell of 96 atoms at four k-points", "program": "VASP 6.6.1 for the supercells and the alignment of the band edges, and our DFT code for the host's permittivities, gap in HSE06 and competing phases, with our own scripts for the search, the relaxations and the size correction", "known_error": "As it's run here, against 33 measured levels of 4d and 5d metals on a site (21 in Si or Ge), this method was 0.18 eV off on average, or 14% of the gap (35% at worst), and mostly too high, where guessing mid-gap is 26% off. Any that it didn't find in the gap (5) count as at its edge. That passed our mark. The tests of the method as it's run here weren't blind: the calculation, and our rules for which values count, were refined after results on those cases had been seen, though nothing was fitted to them. Formation energies were checked only for 8 interstitial 3d metals in Si, and were 0.43 eV (16%) from measured ones on average, and mostly too low.", "formation_energies": "They are VASP's, all raised by 0.07 eV, which is our DFT code's difference from it on single points at a charge of 0, each with its own elements. That is because VASP's PAW files here are lighter."}, "values": {"host_band_gap_in_HSE06_eV": 1.33, "stable_charges": [2, 1, 0, -1], "transition_levels": [{"charges": "+2/+1", "above_valence_band_eV": 0.01, "below_conduction_band_eV": 1.32}, {"charges": "+1/0", "above_valence_band_eV": 0.34, "below_conduction_band_eV": 0.99}, {"charges": "0/-1", "above_valence_band_eV": 1.17, "below_conduction_band_eV": 0.17}], "formation_energy_with_fermi_level_at_valence_band_top_eV": {"+2": 2.71, "+1": 2.72, "0": 3.06, "-1": 4.23, "-2": 5.9}, "formation_energy_with_fermi_level_in_mid_gap_eV": 3.06, "growth_for_these_energies": {"favours_the_defect": "most", "chemical_potentials_from_elements_at_0_K_eV": {"Rh": -1.83, "Al": -0.48}, "in_equilibrium_with": ["the phases into which the crystal would decompose, in its place", "elemental Sb", "solid AlSb from the Materials Project", "solid RhAl from the Materials Project"]}, "unpaired_electrons": {"+2": 0, "+1": 1, "0": 0, "-1": 1}, "capture_of_a_carrier": {"check_of_the_relaxation_energy": {"method": "r²SCAN+rVV10 in VASP, on its own structures, corrected for each cell's size", "in_the_first_supercell_at_one_k_point_eV": 0.14, "in_96_atoms_with_four_k_points_eV": 0.14}, "charge_before": 1, "captures": "electron", "zero_phonon_line_eV": 0.99, "relaxation_energy_eV": 0.14, "mean_phonon_energy_meV": 27, "huang_rhys_factor": 5.2, "classical_barrier_to_nonradiative_capture_eV": 1.25, "emission_peak_if_radiative_eV": 0.85, "emission_width_at_300_K_eV": 0.21}}, "bader_charges": {"method": "Bader's partition of r²SCAN+rVV10's density in our DFT code, on VASP's structures and spins, in units of e. They are usually much smaller than formal charges.", "by_the_cell's_charge": {"+2": {"guest": -0.23, "atom_that_it_replaces": 1.99, "nearest_neighbours": [{"element": "Sb", "count": 2, "mean_charge": -0.96, "in_the_perfect_crystal": -1.91}, {"element": "As", "count": 2, "mean_charge": -1.39, "in_the_perfect_crystal": -2.06}]}, "+1": {"guest": -0.22, "atom_that_it_replaces": 1.99, "nearest_neighbours": [{"element": "Sb", "count": 2, "mean_charge": -1.06, "in_the_perfect_crystal": -1.91}, {"element": "As", "count": 2, "mean_charge": -1.5, "in_the_perfect_crystal": -2.06}]}, "0": {"guest": -0.24, "atom_that_it_replaces": 1.99, "nearest_neighbours": [{"element": "Sb", "count": 2, "mean_charge": -1.16, "in_the_perfect_crystal": -1.91}, {"element": "As", "count": 2, "mean_charge": -1.62, "in_the_perfect_crystal": -2.06}]}, "−1": {"guest": -0.28, "atom_that_it_replaces": 1.99, "nearest_neighbours": [{"element": "Sb", "count": 2, "mean_charge": -1.26, "in_the_perfect_crystal": -1.91}, {"element": "As", "count": 2, "mean_charge": -1.74, "in_the_perfect_crystal": -2.06}]}}}, "second_code": {"method": "Our DFT code repeated the stable states in r²SCAN+rVV10 as single points on VASP's structures and spins, with its own PAW files and its own energies of the elements. It then searched each for a lower electronic state, with the spin free and the atoms held. The structures, the band edges, any change in a larger supercell and any hydrogen-like estimate are taken from the first calculation, so those aren't checked.", "levels_above_valence_band": {"(+2/+1)": {"VASP_eV": 0.01, "dft_eV": 0.01, "difference_as_percent_of_the_gap": -0.1}, "(+1/0)": {"VASP_eV": 0.34, "dft_eV": 0.35, "difference_as_percent_of_the_gap": 0.5}, "(0/−1)": {"VASP_eV": 1.17, "dft_eV": 1.16, "difference_as_percent_of_the_gap": -0.5}}, "formation_energy_from_the_elements_in_mid_gap": {"VASP_eV": 1.65, "dft_eV": 1.71, "difference_as_percent": 4.1}, "search_by_charge": {"+2": "It found no state more than 0.05 eV lower.", "+1": "It found no state more than 0.05 eV lower.", "0": "It found no state more than 0.05 eV lower.", "−1": "It found no state more than 0.05 eV lower."}}, "g0w0": {"method": "Our DFT code ran G₀W₀ from r²SCAN, without spin–orbit coupling, on the host's own cell, with a k-mesh of 4×4×3, and on the defect's closed shells, with the supercell's 48 sites and one k-point. A closed shell's quasiparticle gives the level with the atoms held, and our own code corrects that for the cell's size, taking its charge as a point. VASP's energy of the relaxation that follows is added where an electron leaves, and subtracted where one arrives. A level that takes several electrons at once is the mean of its steps. These levels weren't converged in the cell's size or checked against measurements, and a d or f level can depend strongly on the functional from which G₀W₀ starts.", "host's_gap_eV": 1.6, "levels": {"(+2/+1)": {"r²SCAN+rVV10's_level_as_percent_of_HSE06's_gap": 1, "G₀W₀'s_level_above_its_valence_band_eV": -0.03, "as_percent_of_its_gap": -2, "steps": [{"from_charge": 2, "to_charge": 1, "G₀W₀'s_level_with_the_atoms_held_eV": -0.04, "r²SCAN+rVV10's_relaxation_energy_eV": 0.09, "change_in_a_larger_supercell_eV": 0.1}]}, "(+1/0)": {"r²SCAN+rVV10's_level_as_percent_of_HSE06's_gap": 25, "G₀W₀'s_level_above_its_valence_band_eV": 0.37, "as_percent_of_its_gap": 23, "steps": [{"from_charge": 0, "to_charge": 1, "G₀W₀'s_level_with_the_atoms_held_eV": 0.2, "r²SCAN+rVV10's_relaxation_energy_eV": 0.11, "change_in_a_larger_supercell_eV": 0.06}]}, "(0/−1)": {"r²SCAN+rVV10's_level_as_percent_of_HSE06's_gap": 88, "G₀W₀'s_level_above_its_valence_band_eV": 1.26, "as_percent_of_its_gap": 79, "steps": [{"from_charge": 0, "to_charge": -1, "G₀W₀'s_level_with_the_atoms_held_eV": 1.41, "r²SCAN+rVV10's_relaxation_energy_eV": 0.17, "change_in_a_larger_supercell_eV": 0.02}]}}}}, "HSE06": {"method": {"name": "HSE06 supercell at one k-point, with the atoms relaxed from where r²SCAN+rVV10 left them after a search in PBEsol, and corrected for its size, with r²SCAN+rVV10's changes of energy in a larger supercell of 96 atoms at four k-points", "program": "Our DFT code, after the semilocal runs in VASP 6.6.1, with our own scripts for the search, the relaxations and the size correction", "known_error": "As it's run here, against 33 measured levels of 4d and 5d metals on a site (21 in Si or Ge), this method was 0.12 eV off on average, or 10% of the gap (32% at worst), and mostly too high, where guessing mid-gap is 26% off. Any that it didn't find in the gap (6) count as at its edge. That passed our mark. The tests of the method as it's run here weren't blind: the calculation, and our rules for which values count, were refined after results on those cases had been seen, though nothing was fitted to them."}, "values": {"host_band_gap_eV": 1.34, "stable_charges": [1, 0, -1], "transition_levels": [{"charges": "+1/0", "above_valence_band_eV": 0.13, "below_conduction_band_eV": 1.21}, {"charges": "0/-1", "above_valence_band_eV": 1.07, "below_conduction_band_eV": 0.27}], "capture_of_a_carrier": {"check_of_the_relaxation_energy": {"method": "r²SCAN+rVV10 in VASP, on its own structures, corrected for each cell's size", "in_the_first_supercell_at_one_k_point_eV": 0.15, "in_96_atoms_with_four_k_points_eV": 0.13}, "charge_before": -1, "captures": "hole", "zero_phonon_line_eV": 1.07, "relaxation_energy_eV": 0.2, "mean_phonon_energy_meV": 26, "huang_rhys_factor": 7.5, "classical_barrier_to_nonradiative_capture_eV": 0.98, "emission_peak_if_radiative_eV": 0.88, "emission_width_at_300_K_eV": 0.25}}}, "DD-RSH-CAM": {"method": {"name": "DD-RSH-CAM supercell at one k-point, with the atoms relaxed from where r²SCAN+rVV10 left them after a search in PBEsol, and corrected for its size, with r²SCAN+rVV10's changes of energy in a larger supercell of 96 atoms at four k-points", "program": "Our DFT code, after the semilocal runs in VASP 6.6.1, with our own scripts for the search, the relaxations and the size correction", "known_error": "As it's run here, against 31 measured levels of 4d and 5d metals on a site (21 in Si or Ge), this method was 0.17 eV off on average, or 13% of the gap (32% at worst), and mostly too high, where guessing mid-gap is 25% off. Any that it didn't find in the gap (6) count as at its edge. That passed our mark. It gave no value for 2 more. The tests of the method as it's run here weren't blind: the calculation, and our rules for which values count, were refined after results on those cases had been seen, though nothing was fitted to them."}, "values": {"host_band_gap_eV": 1.42, "stable_charges": [1, 0, -1], "transition_levels": [{"charges": "+1/0", "above_valence_band_eV": 0.14, "below_conduction_band_eV": 1.28}, {"charges": "0/-1", "above_valence_band_eV": 1.05, "below_conduction_band_eV": 0.37}], "capture_of_a_carrier": {"check_of_the_relaxation_energy": {"method": "r²SCAN+rVV10 in VASP, on its own structures, corrected for each cell's size", "in_the_first_supercell_at_one_k_point_eV": 0.15, "in_96_atoms_with_four_k_points_eV": 0.13}, "charge_before": -1, "captures": "hole", "zero_phonon_line_eV": 1.05, "relaxation_energy_eV": 0.22, "mean_phonon_energy_meV": 25, "huang_rhys_factor": 8.8, "classical_barrier_to_nonradiative_capture_eV": 0.78, "emission_peak_if_radiative_eV": 0.83, "emission_width_at_300_K_eV": 0.26}}}}, "agreement": "The functionals r²SCAN+rVV10, HSE06 and DD-RSH-CAM agree that this defect can turn positive (a donor level) or negative (an acceptor level), but not on its charges: in r²SCAN+rVV10 it is stable at a charge of +2, +1, 0 and −1; in HSE06 and DD-RSH-CAM at +1, 0 and −1. A level counts here however deep it is, and needn't dope the crystal. Of the levels that can be compared, (+1/0) differs most: r²SCAN+rVV10, HSE06 and DD-RSH-CAM put it 26%, 10% and 10% of the way up their gaps, and differ by 16% of the gap. These results aren't independent: the hybrids start from r²SCAN+rVV10's structures and spins, or from each other's, and try no other charge, and r²SCAN+rVV10 takes HSE06's band edges.", "formation_energy_from_the_elements_in_mid_gap": {"about": "The guest comes from its element at 0 K, and any atom that it replaces returns to its own, so no compound limits their chemical potentials. The Fermi level is in the middle of HSE06's gap, and each method has its own lowest charge there. The elements have r²SCAN's structures and magnetic orders in each method, but for weak moments and moves worth under 0.05 eV, and any change that r²SCAN found in a larger supercell is added in each. Unless it's noted otherwise, the r²SCAN and rev-vdW-DF2 values are VASP's, shifted by our DFT code's difference from it on single points in r²SCAN. The HSE06 value comes from the same code and supercells as its levels, with no dispersion forces. The rev-vdW-DF2 value comes from single points in VASP on r²SCAN's structures and spins, at each charge within 0.5 eV of the lowest in r²SCAN. HSE06's and rev-vdW-DF2's formation energies haven't been checked against measurements. HSE06's value rests on elemental Rh, and a hybrid is poorly suited to a metal with partly filled d bands.", "r²SCAN+rVV10": {"program": "VASP, shifted towards our DFT code", "charge": 0, "energy_eV": 1.71}, "HSE06": {"program": "our DFT code", "charge": 0, "energy_eV": 1.31, "by_charge_with_fermi_level_at_valence_band_top_eV": {"+1": 1.17, "0": 1.31, "−1": 2.38}}, "rev-vdW-DF2": {"program": "VASP, shifted towards our DFT code", "charge": 0, "energy_eV": 1.6}, "agreement": {"on_the_sign": "they agree", "spread_eV": 0.4, "spread_as_percent_of_the_mean_size": 26}}, "explaining_quantities": {"about": "These are for the first supercell, and the charges that came out stable, except those whose energy is only an estimate. Each functional relaxes from the last one's structure, and stops once it's predicted to gain under 8 meV more (16 in r²SCAN, after its first step), so distances may be a few hundredths of an Å off its own minimum, or still the last one's. One k-point can split bonds that should be equal, by as much as 6% for a soft centre in a narrow gap, and so a splitting of that size doesn't show a real distortion. A guest's move off its site may be false too. Orbitals are Kohn–Sham ones at the supercell's one k-point, which misses the band edges, and count from that functional's own valence-band top with no correction for the cell's charge, so they aren't transition levels. The nearest atoms needn't all be bonded.", "host_band_edges_on_r²SCAN+rVV10's_structure_with_the_mean_potentials_aligned": {"r²SCAN+rVV10": {"valence_band_top_eV": 0.0, "conduction_band_bottom_eV": 1.02}, "HSE06": {"valence_band_top_eV": -0.25, "conduction_band_bottom_eV": 1.08}}, "host_static_permittivity_in_r²SCAN_principal_values": [11.1, 11.1, 11.2], "r²SCAN+rVV10": {"moments_and_shares": "within VASP's atomic spheres", "nearest_atoms_of_the_replaced_atom_Å": {"As": [2.49, 2.5], "Sb": [2.63, 2.63]}, "by_charge": {"+2": {"nearest_atoms_Å": {"As": [2.4, 2.41], "Sb": [2.54, 2.54]}, "guest_off_its_site_Å": 0.19, "largest_move_of_a_host_atom_Å": 0.21, "the_cell's_moment_μB": 0, "highest_filled_orbital": {"eV": -0.34, "percent_on_the_guest": 3}, "lowest_empty_orbital": {"eV": 0.09, "percent_on_the_guest": 37}}, "+1": {"nearest_atoms_Å": {"As": [2.41, 2.43], "Sb": [2.56, 2.56]}, "guest_off_its_site_Å": 0.24, "largest_move_of_a_host_atom_Å": 0.23, "the_cell's_moment_μB": 1, "moment_on_the_guest_μB": 0.31, "highest_filled_orbital": {"eV": -0.07, "percent_on_the_guest": 30}, "lowest_empty_orbital": {"eV": 0.24, "percent_on_the_guest": 45}}, "0": {"nearest_atoms_Å": {"As": [2.41, 2.42], "Sb": [2.58, 2.58]}, "guest_off_its_site_Å": 0.33, "largest_move_of_a_host_atom_Å": 0.27, "the_cell's_moment_μB": 0, "highest_filled_orbital": {"eV": 0.1, "percent_on_the_guest": 41}, "lowest_empty_orbital": {"eV": 0.88, "percent_on_the_guest": 54}}, "-1": {"nearest_atoms_Å": {"As": [2.44, 2.44], "Sb": [2.57, 2.57]}, "guest_off_its_site_Å": 0.24, "largest_move_of_a_host_atom_Å": 0.24, "the_cell's_moment_μB": 1, "moment_on_the_guest_μB": 0.52, "highest_filled_orbital": {"eV": 0.67, "percent_on_the_guest": 53}, "lowest_empty_orbital": {"eV": 1.08, "percent_on_the_guest": 47}}}}, "HSE06": {"moments_and_shares": "Hirshfeld's and Voronoi's, in our DFT code", "nearest_atoms_of_the_replaced_atom_Å": {"As": [2.5, 2.5], "Sb": [2.62, 2.62]}, "by_charge": {"+1": {"nearest_atoms_Å": {"As": [2.41, 2.42], "Sb": [2.56, 2.55]}, "guest_off_its_site_Å": 0.25, "largest_move_of_a_host_atom_Å": 0.24, "the_cell's_moment_μB": 1, "moment_on_the_guest_μB": 0.33, "highest_filled_orbital": {"eV": -0.16, "percent_on_the_guest": 12}, "lowest_empty_orbital": {"eV": 0.51, "percent_on_the_guest": 27}}, "0": {"nearest_atoms_Å": {"As": [2.4, 2.42], "Sb": [2.57, 2.57]}, "guest_off_its_site_Å": 0.36, "largest_move_of_a_host_atom_Å": 0.29, "the_cell's_moment_μB": 0, "highest_filled_orbital": {"eV": -0.04, "percent_on_the_guest": 16}, "lowest_empty_orbital": {"eV": 1.3, "percent_on_the_guest": 32}}, "-1": {"nearest_atoms_Å": {"As": [2.45, 2.45], "Sb": [2.55, 2.55]}, "guest_off_its_site_Å": 0.27, "largest_move_of_a_host_atom_Å": 0.27, "the_cell's_moment_μB": 1, "moment_on_the_guest_μB": 0.6, "highest_filled_orbital": {"eV": 0.53, "percent_on_the_guest": 29}, "lowest_empty_orbital": {"eV": 1.48, "percent_on_the_guest": 28}}}}, "DD-RSH-CAM": {"moments_and_shares": "Hirshfeld's and Voronoi's, in our DFT code", "nearest_atoms_of_the_replaced_atom_Å": {"As": [2.5, 2.5], "Sb": [2.62, 2.62]}, "by_charge": {"+1": {"nearest_atoms_Å": {"As": [2.4, 2.41], "Sb": [2.55, 2.54]}, "guest_off_its_site_Å": 0.25, "largest_move_of_a_host_atom_Å": 0.24, "the_cell's_moment_μB": 1, "moment_on_the_guest_μB": 0.38, "highest_filled_orbital": {"eV": -0.2, "percent_on_the_guest": 9}, "lowest_empty_orbital": {"eV": 0.66, "percent_on_the_guest": 26}}, "0": {"nearest_atoms_Å": {"As": [2.4, 2.41], "Sb": [2.56, 2.56]}, "guest_off_its_site_Å": 0.36, "largest_move_of_a_host_atom_Å": 0.3, "the_cell's_moment_μB": 0, "highest_filled_orbital": {"eV": -0.11, "percent_on_the_guest": 11}, "lowest_empty_orbital": {"eV": 1.45, "percent_on_the_guest": 31}}, "-1": {"nearest_atoms_Å": {"As": [2.46, 2.46], "Sb": [2.55, 2.56]}, "guest_off_its_site_Å": 0.26, "largest_move_of_a_host_atom_Å": 0.27, "the_cell's_moment_μB": 1, "moment_on_the_guest_μB": 0.8, "highest_filled_orbital": {"eV": 0.39, "percent_on_the_guest": 24}, "lowest_empty_orbital": {"eV": 1.51, "percent_on_the_guest": 24}}}}}, "structure": {"host": {"relaxed_in": "r²SCAN+rVV10", "relaxed_by": "our DFT code", "cell": {"a": 4.179, "c": 5.918}, "sites": [["Al", "2g", 0, 0.5, 0.2691], ["Sb", "1a", 0, 0, 0], ["As", "1c", 0.5, 0.5, 0.5]], "starting_structure": "an ordered model of a disordered alloy, made by putting other elements into a structure from the Materials Project or the Crystallography Open Database and relaxing it with the learned potential PET-OMat"}, "defect_in_r²SCAN+rVV10": {"supercell_vectors_Å": [[-4.179, -8.358, -5.918], [4.179, -8.358, 5.918], [-8.358, 4.179, 5.918]], "the_16_nearest_atoms_from_the_guest_by_charge_Å": {"+2": [["As", -2.12, -0.01, 1.12], ["As", 2.13, -0.02, 1.14], ["Sb", 0.03, 1.95, -1.62], ["Sb", 0.01, -1.96, -1.62], ["Al", -2.08, 2.1, 2.5], ["Al", 2.06, 2.1, 2.53], ["Al", -2.09, -2.12, 2.51], ["Al", 2.07, -2.13, 2.53], ["Al", -0.01, 4.18, -0.1], ["Al", 0.01, -4.19, -0.1], ["Al", 4.25, -0.02, -0.23], ["Al", -4.28, 0.02, -0.21], ["Al", -2.09, 2.04, -3.35], ["Al", -2.11, -2.04, -3.35], ["Al", 2.1, -2.05, -3.38], ["Al", 2.12, 2.05, -3.38]], "+1": [["As", -2.19, -0.01, 1.01], ["As", 2.19, -0.02, 1.04], ["Sb", 0.01, -1.94, -1.68], ["Sb", 0.02, 1.93, -1.68], ["Al", -2.1, 2.07, 2.42], ["Al", 2.09, 2.07, 2.46], ["Al", -2.11, -2.1, 2.42], ["Al", 2.09, -2.1, 2.46], ["Al", -0.01, 4.16, -0.16], ["Al", 0.03, -4.17, -0.17], ["Al", 4.3, -0.01, -0.28], ["Al", -4.34, 0.02, -0.25], ["Al", -2.09, 2.04, -3.38], ["Al", -2.1, -2.04, -3.37], ["Al", 2.09, -2.03, -3.4], ["Al", 2.1, 2.05, -3.4]], "0": [["As", -2.25, -0.01, 0.87], ["As", 2.25, -0.01, 0.9], ["Sb", 0.01, -1.89, -1.75], ["Sb", 0.01, 1.9, -1.75], ["Al", -2.12, 2.05, 2.3], ["Al", -2.12, -2.07, 2.3], ["Al", 2.11, 2.05, 2.34], ["Al", 2.11, -2.07, 2.34], ["Al", -0.02, 4.14, -0.27], ["Al", 0.04, -4.15, -0.28], ["Al", 4.35, -0.01, -0.36], ["Al", -4.39, 0.02, -0.33], ["Sb", -0.02, 2.05, 3.92], ["Sb", -0.02, -2.07, 3.91], ["Al", -2.09, -2.03, -3.43], ["Al", -2.07, 2.04, -3.44]], "-1": [["As", 2.2, 0.0, 1.05], ["As", -2.22, -0.01, 1.01], ["Sb", -0.02, -1.87, -1.76], ["Sb", -0.01, 1.86, -1.77], ["Al", -2.15, 2.03, 2.42], ["Al", 2.1, 2.03, 2.45], ["Al", -2.14, -2.04, 2.42], ["Al", 2.11, -2.04, 2.44], ["Al", -0.02, 4.07, -0.23], ["Al", 0.02, -4.08, -0.22], ["Al", 4.27, 0.0, -0.23], ["Al", -4.32, 0.01, -0.23], ["Al", 2.05, -2.05, -3.41], ["Al", 2.06, 2.05, -3.42], ["Al", -2.07, 2.05, -3.42], ["Al", -2.1, -2.07, -3.41]]}}}, "notes": {"on all the methods": ["Charges from +2 to −4 were calculated, in a supercell of 48 atoms whose images lie 11.1 Å apart. There, at one mean-value k-point, away from Γ, VASP relaxed 64 defect structures with PBEsol, and then, with r²SCAN+rVV10, the best at each charge that the defect held. A relaxation stops, often at its first step in the second functional, once it is predicted to gain under 4 meV more in the first or 8 meV in the second (16 after its first step), and that gain is counted. One that runs out of steps may have up to 50 meV left. The size correction (after Kumagai and Oba) uses a static permittivity of 11.1 to 11.2 by axis. Of the structures in PBEsol, 28 began from random distortions, at charges of +2, +1, 0, −1 and −2. Where PBEsol left other forms near the best there, the lowest few were relaxed in r²SCAN+rVV10 too. Last, three in PBEsol began from the best structure of a nearby charge. That stage found no clearly lower state that is counted.", "An electron that might trap itself beside it wasn't sought.", "Only the nearest neighbours are listed, so longer bonds may be left out.", "Every value leaves out spin–orbit coupling, which in r²SCAN+rVV10 narrows the host's gap by 0.17 eV (17%).", "The host was relaxed with its symmetry kept. On a coarser k-mesh that both codes took, VASP's gap with the supercell's PAW files differs from our DFT code's in HSE06 by +0.025 eV (+1.9%), and in DD-RSH-CAM by +0.101 eV (+7.2%). The conduction-band bottom is set by our DFT code's gap, so depths below it from VASP's cells would change by as much against VASP's own.", "DD-RSH-CAM's share of exact exchange comes from the electronic permittivity in r²SCAN, and wasn't made self-consistent. Fitted to the screening in the random-phase approximation on r²SCAN's bands, its inverse range is 1.17 Å⁻¹.", "The search can still miss a lower structure. In 91 settled defects of a random sample, twelve further random starting structures at each charge that they held lowered the least energy at some Fermi level by over 0.1 eV in 11, in r²SCAN's first supercell. The median of those falls was 0.4 eV (17% of the gap), and the largest 1.9 eV. Counting unstable charges too, 27 of 424 states fell by over 0.1 eV. This record's values include no such further random structures.", "To scale any error here, 0.1 eV is 7.5% of this crystal's gap in HSE06. The tests and other runs of ours that the methods' notes cite mostly used earlier builds of the programs."], "on r²SCAN+rVV10": ["Aligned by the mean electrostatic potential, HSE06's valence-band top lies 0.25 eV below r²SCAN+rVV10's, and its conduction-band bottom 0.06 eV above r²SCAN+rVV10's, whose gap is 1.02 eV with the supercell's settings. Unless it is said below, a deep level stays put while those edges move, so its depth changes by that edge's shift.", "With r²SCAN+rVV10, VASP also relaxed the states that are stable or nearly so in a larger supercell, of 96 atoms whose images lie 14.5 Å apart, and corrected them likewise. That changed their energies by −0.04 eV at +2, +0.07 eV at +1, +0.17 eV at +1 with the hole trapped, +0.12 eV at 0 and +0.15 eV at −1. In that cell they and the perfect crystal were last relaxed with four k-points in place of one, which by itself changed their energies by up to 0.17 eV, except that a state with a trapped or a widely spread carrier kept one, and takes that change from a state without it. The results include those changes, while the structures and the relaxation that follows a capture are the first cell's. Any other charge takes the change of the nearest one that was repeated without a trapped carrier. Counting from the valence-band top, the first cell alone gave (+1/0) at 0.28 eV; (0/−1) at 1.14 eV. A still larger cell might move (+2/+1) and the formation energy by up to as much again, either way.", "At a charge of 0, it has 2 As at 2.42 Å and 2 Sb at 2.58 Å, where Al had 2 As at 2.50 Å and 2 Sb at 2.63 Å, and lies 0.3 Å off the site. At a charge of −1, with one unpaired electron and 78% of the atoms' spin on one Rh, it has 2 As at 2.44 Å and 2 Sb at 2.57 Å, where Al had 2 As at 2.50 Å and 2 Sb at 2.63 Å. At a charge of +1, with one unpaired electron and 51% of the atoms' spin on one Rh, it has 2 As at 2.42 Å and 2 Sb at 2.56 Å, where Al had 2 As at 2.50 Å and 2 Sb at 2.63 Å. At a charge of +2, it has 2 As at 2.41 Å and 2 Sb at 2.54 Å, where Al had 2 As at 2.50 Å and 2 Sb at 2.63 Å.", "These energies put the crystal 37 meV per atom above its competing phases of other formulas, so it is taken as level with them, which narrows the chemical potentials' range or fixes them.", "At a charge of +1 the defect can capture an electron from the conduction-band bottom, which frees 0.99 eV. The atoms then move, by 2.0 amu^½ Å in mass-weighted distance, and give 0.14 eV to phonons, so the emission peaks at 0.85 eV. Of that relaxation, 0.03 eV is the correction for the cell's size, mostly for the ions' polarisation beyond it. The motion and its forces are only those within the cell. By the forces that set off that motion, the phonons' mean energy is 27 meV, and so the Huang–Rhys factor is 5.2. That makes the band 0.15 eV wide at half its height in the cold, and 0.21 eV at 300 K. The two states' parabolas cross 1.3 eV up, which is the classical barrier to capture without light. Any error in HSE06's gap passes into these energies. Stiff modes rule the phonons' mean energy, so the Huang–Rhys factor is a lower bound. This isn't the light of a transition within Rh's own d or f shells, which wasn't calculated. In our tests of an earlier version of this method in GaN, emission peaks were 0.15 to 0.9 eV too low, or 4 to 26% of its gap.", "Where Rh has a partly filled d or f shell, its levels are less sure, since r²SCAN misplaces such a shell. That near the valence-band top, and at so high a charge, (+2/+1) may not lie in the gap at all, given the error of the correction for the cell's size.", "With the Fermi level at the valence-band top, the formation energy is 8.03 eV at a charge of −3 and 10.19 eV at −4. By these runs those charges are never stable, and in a larger cell the defect may not keep them.", "The level (+2/+1) lies inside r²SCAN's own valence band, and would leave the gap if it moved with that edge to HSE06's.", "The chemical potentials rest on energies at 0 K in r²SCAN+rVV10, by our DFT code, of the elements, the host and any competing phases, each relaxed within its symmetry and searched for lower magnetic states in small cells. Those phases were picked from lists of known and predicted crystals by earlier calculations and learned potentials' estimates, so one may have been missed. Unmeasured cells that seem to be only the host with a little of the guest weren't counted."], "on HSE06": ["Our DFT code then relaxed the perfect cell and eleven of the defect's structures in HSE06, on the same lattice but without dispersion forces. The perfect cell's atoms moved by up to 0.01 Å, which gained 0.01 eV, and the defect's structures were given the same moves beforehand. The valence-band top and the gap of 1.34 eV are HSE06's by our DFT code for the crystal's own cell, whose atoms were relaxed likewise, but on a k-mesh and with its symmetry kept. That widened the gap by 0.01 eV.", "At each structure's end our DFT code searched for a lower electronic state, with the net spin free. The atoms were held in that search, so it can miss a state that is lower only once they have moved. For the states that count it found none more than 0.03 eV lower.", "With r²SCAN+rVV10, VASP also relaxed the states that are stable or nearly so in a larger supercell, of 96 atoms whose images lie 14.5 Å apart, and corrected them likewise. That changed their energies by −0.04 eV at +2, +0.07 eV at +1, +0.12 eV at 0 and +0.15 eV at −1. In that cell they and the perfect crystal were last relaxed with four k-points in place of one, which by itself changed their energies by up to 0.17 eV, except that a state with a trapped or a widely spread carrier kept one, and takes that change from a state without it. HSE06 wasn't run in that cell, and its energies at those charges are given the same changes. A still larger cell might move a level by up to as much again, either way. Any other charge takes the change of the nearest one that was repeated without a trapped carrier. Where its own hole is spread and not trapped, that state takes the change of the one without it.", "As the Fermi level rises through the gap, the defect's charge goes from +1 to 0, then −1. (+1/0) lies 0.13 eV above the valence-band top and 1.21 eV below the conduction-band bottom. (0/−1) lies 1.07 eV above the valence-band top and 0.27 eV below the conduction-band bottom.", "Counting from the valence-band top, the study from r²SCAN+rVV10's energies, in HSE06's gap of 1.33 eV on r²SCAN's structure, has (+2/+1) at 0.01 eV; (+1/0) at 0.34 eV; (0/−1) at 1.17 eV.", "At a charge of 0, it has 2 As at 2.41 Å and 2 Sb at 2.57 Å, where Al had 2 As at 2.50 Å and 2 Sb at 2.62 Å, and lies 0.4 Å off the site. At a charge of +1, with one unpaired electron and 33% of the atoms' spin on one Rh, it has 2 As at 2.41 Å and 2 Sb at 2.55 Å, where Al had 2 As at 2.50 Å and 2 Sb at 2.62 Å, and lies 0.3 Å off the site. At a charge of −1, with one unpaired electron and 60% of the atoms' spin on one Rh, it has 2 As at 2.45 Å and 2 Sb at 2.55 Å, where Al had 2 As at 2.50 Å and 2 Sb at 2.62 Å, and lies 0.3 Å off the site.", "The defect's own relaxation in HSE06 gained 0.01 eV at +2, 0.02 eV at +1, 0.02 eV at 0, 0.01 eV at −1, 0.01 eV at −2, 0.02 eV at −3 and 0.03 eV at −4.", "At a charge of −1 the defect can capture a hole from the valence-band top, which frees 1.07 eV. The atoms then move, by 3.0 amu^½ Å in mass-weighted distance, and give 0.20 eV to phonons, so the emission peaks at 0.88 eV. Of that relaxation, 0.03 eV is the correction for the cell's size, mostly for the ions' polarisation beyond it. The motion and its forces are only those within the cell. By the forces that set off that motion, the phonons' mean energy is 26 meV, and so the Huang–Rhys factor is 7.5. That makes the band 0.17 eV wide at half its height in the cold, and 0.25 eV at 300 K. The two states' parabolas cross 0.98 eV up, which is the classical barrier to capture without light. Any error in HSE06's gap passes into these energies. Stiff modes rule the phonons' mean energy, so the Huang–Rhys factor is a lower bound. This isn't the light of a transition within Rh's own d or f shells, which wasn't calculated. This hybrid's light, as it's calculated here, wasn't checked against measurement.", "Where Rh has a partly filled d or f shell, its levels are less sure, since its starting structures and spins come from semilocal functionals, and a hybrid too can misplace such a shell."], "on DD-RSH-CAM": ["Our DFT code then relaxed the perfect cell and eleven of the defect's structures in DD-RSH-CAM, on the same lattice but without dispersion forces. The perfect cell's atoms moved by up to 0.01 Å, which gained 0.00 eV, and the defect's structures were given the same moves beforehand. The valence-band top and the gap of 1.42 eV are DD-RSH-CAM's by our DFT code for the crystal's own cell, whose atoms were relaxed likewise, but on a k-mesh and with its symmetry kept. That widened the gap by 0.01 eV. DD-RSH-CAM's share of exact exchange falls from 100% at short range to 11% at long range, which is the inverse of the crystal's electronic permittivity, and is half way between at 0.4 Å.", "At each structure's end our DFT code searched for a lower electronic state, with the net spin free. The atoms were held in that search, so it can miss a state that is lower only once they have moved. For the states that count it found none more than 0.03 eV lower.", "With r²SCAN+rVV10, VASP also relaxed the states that are stable or nearly so in a larger supercell, of 96 atoms whose images lie 14.5 Å apart, and corrected them likewise. That changed their energies by −0.04 eV at +2, +0.07 eV at +1, +0.12 eV at 0 and +0.15 eV at −1. In that cell they and the perfect crystal were last relaxed with four k-points in place of one, which by itself changed their energies by up to 0.17 eV, except that a state with a trapped or a widely spread carrier kept one, and takes that change from a state without it. DD-RSH-CAM wasn't run in that cell, and its energies at those charges are given the same changes. A still larger cell might move a level by up to as much again, either way. Any other charge takes the change of the nearest one that was repeated without a trapped carrier. Where its own hole is spread and not trapped, that state takes the change of the one without it.", "As the Fermi level rises through the gap, the defect's charge goes from +1 to 0, then −1. (+1/0) lies 0.14 eV above the valence-band top and 1.28 eV below the conduction-band bottom. (0/−1) lies 1.05 eV above the valence-band top and 0.37 eV below the conduction-band bottom.", "Counting from the valence-band top, the study from r²SCAN+rVV10's energies, in HSE06's gap of 1.3 eV, has (+2/+1) at 0.01 eV; (+1/0) at 0.34 eV; (0/−1) at 1.17 eV. That puts (+2/+1) 1.32 eV, (+1/0) 0.99 eV and (0/−1) 0.17 eV below HSE06's conduction-band bottom.", "At a charge of 0, it has 2 As at 2.41 Å and 2 Sb at 2.56 Å, where Al had 2 As at 2.50 Å and 2 Sb at 2.62 Å, and lies 0.4 Å off the site. At a charge of +1, with one unpaired electron and 38% of the atoms' spin on one Rh, it has 2 As at 2.41 Å and 2 Sb at 2.55 Å, where Al had 2 As at 2.50 Å and 2 Sb at 2.62 Å. At a charge of −1, with one unpaired electron and 68% of the atoms' spin on one Rh, it has 2 As at 2.46 Å and 2 Sb at 2.55 Å, where Al had 2 As at 2.50 Å and 2 Sb at 2.62 Å, and lies 0.3 Å off the site.", "The defect's own relaxation in DD-RSH-CAM gained 0.01 eV at +2, 0.03 eV at +1, 0.02 eV at 0, 0.01 eV at −1, 0.02 eV at −2, 0.03 eV at −3 and 0.03 eV at −4.", "At a charge of −1 the defect can capture a hole from the valence-band top, which frees 1.05 eV. The atoms then move, by 3.3 amu^½ Å in mass-weighted distance, and give 0.22 eV to phonons, so the emission peaks at 0.83 eV. Of that relaxation, 0.03 eV is the correction for the cell's size, mostly for the ions' polarisation beyond it. The motion and its forces are only those within the cell. By the forces that set off that motion, the phonons' mean energy is 25 meV, and so the Huang–Rhys factor is 8.8. That makes the band 0.18 eV wide at half its height in the cold, and 0.26 eV at 300 K. The two states' parabolas cross 0.78 eV up, which is the classical barrier to capture without light. Any error in DD-RSH-CAM's gap passes into these energies. Stiff modes rule the phonons' mean energy, so the Huang–Rhys factor is a lower bound. This isn't the light of a transition within Rh's own d or f shells, which wasn't calculated. This hybrid's light, as it's calculated here, wasn't checked against measurement.", "Where Rh has a partly filled d or f shell, its levels are less sure, since its starting structures and spins come from semilocal functionals, and a hybrid too can misplace such a shell."]}, "run_times": ["HSE06 single point, with a search for lower states, in our DFT code, 2 runs (48 atoms): 197 to 239 s each on 8 vCPUs (Intel Xeon).", "HSE06 relaxation, with a search for lower states, in our DFT code, 12 runs (48 atoms): 181 to 1,866 s each on 8 vCPUs (AMD EPYC, Intel Xeon).", "HSE06 band edges of the host in our DFT code, 2 runs (4 atoms): 6 s each on 16 vCPUs (AMD EPYC).", "HSE06 relaxation of the host's own cell in our DFT code (4 atoms): 9 s on 8 vCPUs (AMD EPYC).", "DD-RSH-CAM single point, with a search for lower states, in our DFT code, 2 runs (48 atoms): 254 to 463 s each on 8 vCPUs (Intel Xeon).", "DD-RSH-CAM relaxation, with a search for lower states, in our DFT code, 12 runs (48 atoms): 280 to 3,049 s each on 8 vCPUs (AMD EPYC, Intel Xeon).", "DD-RSH-CAM band edges of the host in our DFT code, 2 runs (4 atoms): 7 s each on 16 vCPUs (AMD EPYC).", "DD-RSH-CAM relaxation of the host's own cell in our DFT code (4 atoms): 16 s on 8 vCPUs (Intel Xeon).", "HSE06 single point of a reference in our DFT code, 2 runs (1 atoms): 7 to 16 s each on 8 vCPUs (AMD EPYC).", "r²SCAN+rVV10 single point, with a search for lower states, in our DFT code, 5 runs (48 atoms): 53 to 228 s each on 8 vCPUs (AMD EPYC, Intel Xeon).", "r²SCAN+rVV10 single point of a reference in our DFT code, 2 runs (1 atoms): 2 to 3 s each on 8 vCPUs (AMD EPYC).", "G₀W₀ of the host in our DFT code (4 atoms): 28 s on 16 vCPUs (Intel Xeon).", "G₀W₀ of a doped supercell in our DFT code, 2 runs (48 atoms): 135 to 154 s each on 16 vCPUs (Intel Xeon)."]}